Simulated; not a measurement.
{"formula": "BaIn2O4", "space_group": "P2_1/c", "property": "electronic permittivity and Born charges", "method": {"name": "HSE06 perturbation theory, with the ions held, on the structure from r²SCAN", "program": "dft", "known_error": "In our tests of HSE06 on 19 crystals without moments, the electronic permittivity was typically 2% from the measured one, and at worst 35% too low."}, "notes": ["Those differ slightly, which adds to the error of any difference between the runs, and can by itself fail a check.", "The indices and the reflectance, at normal incidence, hold well below the gap and above the vibrations, and the polarisability is by Clausius and Mossotti's relation. A single permittivity is a mean over directions, and the single index and the reflectance follow from the mean electronic permittivity. The principal indices are listed lowest first, and the birefringence is their spread.", "Tensors have x along a and y in the plane of a and b, and a Born tensor is that of the atom at its site's listed position, with a row for each direction of the field. An element's sites are numbered in the structure's order.", "The structure's stability wasn't tested in HSE06.", "The remaining notes are on the crystal's structure and ground state.", "The gap of an oxide of Zn, Cd, In or tetravalent Sn in r²SCAN is often half the real one."], "caution": "Some of these results are doubtful; see the notes after them.", "values": {"electronic_permittivity": 4.1, "refractive_index": 2.03, "principal_refractive_indices": [2.014, 2.03, 2.033], "birefringence": 0.019, "reflectance_below_the_gap": 0.115, "electronic_polarisability_Å3_per_formula_unit": 12.6, "electronic_permittivity_tensor": [[4.06, 0, 0.01], [0, 4.13, 0], [0.01, 0, 4.12]], "born_charges_e": [{"site": "Ba1", "mean": 2.77, "tensor": [[2.43, -0.04, -0.08], [-0.04, 2.9, 0.09], [-0.08, 0.06, 2.98]]}, {"site": "Ba2", "mean": 2.69, "tensor": [[2.46, -0.03, -0.01], [-0.03, 2.84, 0.02], [0.01, 0.01, 2.77]]}, {"site": "In1", "mean": 3.43, "tensor": [[3.72, 0.02, 0.04], [-0.02, 3.24, -0.09], [0.08, 0.12, 3.33]]}, {"site": "In2", "mean": 3.35, "tensor": [[3.39, 0.08, 0.1], [0.05, 3.35, -0.01], [0.09, 0.18, 3.29]]}, {"site": "In3", "mean": 3.35, "tensor": [[3.28, 0.04, 0.03], [0.06, 3.46, 0.01], [-0.03, -0.1, 3.32]]}, {"site": "In4", "mean": 3.25, "tensor": [[3.07, 0.08, -0.06], [0.09, 3.38, 0.11], [-0.1, -0.06, 3.3]]}, {"site": "O1", "mean": -2.39, "tensor": [[-2.39, -0.26, 0.23], [-0.27, -2.53, 0.26], [0.19, 0.22, -2.26]]}, {"site": "O2", "mean": -2.42, "tensor": [[-2.36, -0.02, -0.44], [-0.02, -2.2, -0.05], [-0.43, -0.05, -2.71]]}, {"site": "O3", "mean": -2.37, "tensor": [[-2.37, 0.28, 0.01], [0.27, -2.47, -0.27], [0, -0.25, -2.29]]}, {"site": "O4", "mean": -2.36, "tensor": [[-2.31, -0.13, 0.21], [-0.2, -2.6, 0.18], [0.25, 0.22, -2.17]]}, {"site": "O5", "mean": -2.35, "tensor": [[-2.24, -0.12, -0.27], [-0.12, -2.09, 0.02], [-0.24, -0.03, -2.71]]}, {"site": "O6", "mean": -2.28, "tensor": [[-2.22, 0.32, 0.02], [0.24, -2.35, -0.22], [0.07, -0.27, -2.27]]}, {"site": "O7", "mean": -2.39, "tensor": [[-2.3, 0.02, 0.5], [0, -2.58, 0.07], [0.47, 0.01, -2.29]]}, {"site": "O8", "mean": -2.27, "tensor": [[-2.16, -0.36, -0.28], [-0.34, -2.34, 0.04], [-0.28, 0.11, -2.3]]}]}, "structure": {"cell": {"a": 10.424, "b": 5.847, "c": 14.478, "beta": 110.06}, "sites": [["Ba", "4e", 0.0799, 0.2438, 0.4384], ["Ba", "4e", 0.2461, 0.7436, 0.3092], ["In", "4e", 0.0821, 0.2433, 0.1864], ["In", "4e", 0.2729, 0.7496, 0.5701], ["In", "4e", 0.3784, 0.2457, 0.6929], ["In", "4e", 0.4445, 0.2462, 0.4462], ["O", "4e", 0.0089, 0.0175, 0.2677], ["O", "4e", 0.0914, 0.6948, 0.4463], ["O", "4e", 0.1881, 0.0419, 0.6149], ["O", "4e", 0.2155, 0.5069, 0.6543], ["O", "4e", 0.2833, 0.2025, 0.8168], ["O", "4e", 0.367, 0.5755, 0.9803], ["O", "4e", 0.419, 0.0523, 0.065], ["O", "4e", 0.4614, 0.5958, 0.1917]], "relaxed_in": "r²SCAN", "starting_structure": "a calculated one from the Materials Project"}, "ground_state": {"method": "r²SCAN", "program": "dft", "energy_above_hull_meV_per_atom": 20, "magnetic_order": "none"}, "notes_on_the_results": {"notes": ["The field's k-mesh was a little too coarse. So HSE06's response is corrected by two thirds of the change that r²SCAN shows from that mesh to a converged one, since HSE06's electronic permittivity changed by about that share in our tests. Uncorrected, the mean electronic permittivity is 4.09.", "The remaining notes are on the crystal's structure and ground state.", "The crystal lies 20 meV per atom above another structure of this formula, one from OQMD in space group P2_1/m."]}, "run_times": {"this_property": ["HSE06 single point (56 atoms, 9 k-points): 29 s on 16 vCPUs (AMD EPYC).", "HSE06 DFPT permittivity and Born charges with their ground state (56 atoms, 9 k-points): 65 min on 32 vCPUs (Intel Xeon).", "r²SCAN DFPT permittivity and Born charges with their ground state (56 atoms, 9 k-points): 10 min on 16 vCPUs (Intel Xeon).", "r²SCAN DFPT permittivity and Born charges with their ground state (56 atoms, 18 k-points, further k-points of its own for the field's response): 5.7 min on 16 vCPUs (AMD EPYC).", "Together these used 39 vCPU-hours."]}}